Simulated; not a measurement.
{"formula": "BiSbS3", "space_group": "Pnma", "property": "Mössbauer parameters", "of": {"nucleus": "121Sb"}, "method": {"name": "r²SCAN+rVV10", "program": "dft", "known_error": "In our tests its isomer shifts missed 16 measured ones by 0.5 mm/s on average, and its quadrupole couplings missed 83 measured ones of various elements, three of them Sb's, by 10% in the median."}, "notes": ["The parameters are for atoms at rest. The coupling is eQVzz, for a tabulated quadrupole moment Q of −543 mb (Stone, IAEA, INDC(NDS)-0833, 2021).", "The isomer shift is against InSb, from the density at the nucleus by a straight line that is fitted to measured shifts. In our tests that line put InSb itself at +0.47 mm/s, and not at zero. How well it ranks similar crystals hasn't been tested.", "Spin–orbit coupling is left out, which can move the gradients at and beside Bi and Sb. In our tests it moved some heavy elements' by next to nothing, and Bi's in Bi₂Se₃ by over half.", "The remaining notes are on the crystal's structure and ground state.", "Without spin–orbit coupling, the gap in r²SCAN+rVV10 of a compound of Pb, Bi or Po can be far wider than the real one, as it is in PbTe and Bi₂Te₃.", "With spin–orbit coupling a gap in r²SCAN+rVV10 is usually too narrow, so it needn't be nearer the real one than the gap without."], "values": {"sites": {"Sb": {"isomer_shift_mm_per_s": -6.82, "quadrupole_coupling_mm_per_s": 7.36, "Vzz_1e21_V_per_m2": -16.8, "asymmetry": 0.12, "Vzz_axis": "at 31° to its shortest bond (to S)"}}}, "structure": {"cell": {"a": 10.571, "b": 3.935, "c": 12.782}, "sites": [["Bi", "4c", 0.1668, 0.25, 0.0334], ["Sb", "4c", 0.0325, 0.25, 0.6404], ["S", "4c", 0.1383, 0.25, 0.4653], ["S", "4c", 0.3216, 0.25, 0.2059], ["S", "4c", 0.4641, 0.25, 0.6245]], "relaxed_in": "r²SCAN+rVV10", "starting_structure": "a calculated one from the Alexandria database"}, "ground_state": {"method": "r²SCAN+rVV10", "program": "dft", "energy_above_hull_meV_per_atom": 25, "magnetic_order": "none"}, "notes_on_the_results": {"notes": ["By Löwdin's projections, Sb's valence shell holds 1.89 s and 2.33 p electrons, of which the p orbital along the axis of Vzz holds 0.85 electrons, and the two across it 0.74 each on average. These counts move charge from anions to cations, so they compare only between sites with like neighbours, and to about 0.03 electron. So small an imbalance says little about the gradient. In a few test crystals an s electron was worth about −19 mm/s of shift, and a p electron +1.", "The remaining notes are on the crystal's structure and ground state.", "Another structure of this formula, one from the Materials Project in space group Pnma too but with its atoms arranged differently, lies 23 meV per atom below the crystal."]}, "run_times": {"this_property": ["r²SCAN+rVV10 single point with electric field gradients (20 atoms, 84 k-points): 20 s on 16 vCPUs (Intel Xeon).", "r²SCAN+rVV10 single point (20 atoms, 84 k-points): 10 s on 16 vCPUs (AMD EPYC).", "Together these used 8.0 vCPU-minutes."]}}